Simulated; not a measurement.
{"formula": "CdZnGe2As4", "space_group": "I-4", "property": "surface energy and band edges", "of": {"face": "(0 0 1)", "terminations": ["half a plane of CdGe, with 2 As at 1.47 Å beneath it as cut", "half a plane of CdGe, with 2 As at 1.47 Å beneath it as cut"]}, "method": {"name": "r²SCAN on a slab, with HSE06 for the band edges that are marked so", "program": "dft", "known_error": "In our tests on ten faces, ionisation energies were on average 0.4 eV off in HSE06 and 0.8 in r²SCAN, and up to 1.1 and 1.7 too low (MgO), and seven faces' affinities 0.3 and 0.4 eV off on average, and up to 0.9 and 1.2; the surface energy is untested."}, "notes": ["The cut leaves half of one plane on each side, and a face that ends in a whole plane can have very different values.", "The cut breaks 5.9 Cd–As (2.61 Å) and 5.9 Ge–As (2.44 Å) bonds per nm², for the two new faces together.", "The slab's two sides end in the same planes, but their atoms may lie differently, so its energy and stress are their means, and any pair of numbers has one for each.", "The slab is bare and stoichiometric. A learned potential (PET-OMat) chose its cut and starting positions, from which r²SCAN relaxed it, with its middle held. A reconstruction may have been missed."], "caution": "Some of these results are doubtful; see the notes after them.", "structure": {"cell": {"a": 5.818, "c": 11.29}, "sites": [["Cd", "2a", 0, 0, 0], ["Zn", "2c", 0, 0.5, 0.25], ["Ge", "2b", 0, 0, 0.5], ["Ge", "2d", 0, 0.5, 0.75], ["As", "8g", 0.2352, 0.2386, 0.6298]], "relaxed_in": "r²SCAN", "starting_structure": "a calculated one from the Open Quantum Materials Database", "slab": {"atoms": 64, "thickness_A": 22.6, "surface_cell": {"a": 5.82, "b": 11.64, "gamma": 90.0}}}, "values": {"mean_surface_energy_J_per_m2": 0.81, "ionisation_energy_eV": [4.46, 4.46], "electron_affinity_eV": [4.14, 4.14], "ionisation_energy_hse06_eV": [4.56, 4.57], "electron_affinity_hse06_eV": [3.85, 3.85], "mean_tensile_surface_stress_averaged_over_directions_N_per_m": 1.4, "outer_atoms_move_out_from_slab_middle_A": [{"Cd": -0.51, "Ge": -0.64}, {"Cd": -0.57, "Ge": -0.7}]}, "ground_state": {"method": "r²SCAN", "program": "dft", "energy_above_hull_meV_per_atom": 10, "magnetic_order": "none"}, "notes_on_the_results": {"notes": ["Relaxing forms new As–As bonds of 2.53 Å.", "It moves Ge atoms by up to 1.1 Å, so the values are of a face that has rearranged, and may no longer end as it was cut.", "Another cut of this face gives 0.73 J/m², as the mean of its two sides.", "Another cut of this face, which the learned potential puts about as low or lower, wasn't calculated to the end or failed a check.", "The remaining notes are on the crystal's structure and ground state.", "In r²SCAN, a gap as narrow as this crystal's is often half the real one, or less."]}, "run_times": {"this_property": ["The learned potential PET-OMat, first guess at the structure, which DFT may not use (8 atoms): 8 s on 4 vCPUs (AMD EPYC).", "The learned potential PET-OMat, screening and relaxations of candidate slabs, 3 runs (at most 128 atoms): from 53 s (1 face) to 3.6 min (14 faces) on 16 vCPUs, summing to 5.7 min.", "r²SCAN relaxation in a fixed cell (32 atoms, 8 k-points, cell with vacuum, 5 steps): 1.8 min on 4 vCPUs (Intel Xeon Platinum 8488C).", "r²SCAN single point (32 atoms, 15 k-points, cell with vacuum): 28 s on 16 vCPUs (AMD EPYC).", "r²SCAN single point, 2 runs (8 atoms): 18 s (180 k-points) and 21 s (225 k-points) on 4 vCPUs (AMD EPYC).", "r²SCAN relaxation in a fixed cell, 7 runs (cell with vacuum): from 36 s (24 atoms, 16 k-points, 6 steps) to 1.9 min (64 atoms, 8 k-points, 7 steps) on 16 vCPUs (AMD EPYC), summing to 9.7 min.", "r²SCAN single point, 20 runs: from 16 s (16 atoms, 90 k-points) to 3.0 min (64 atoms, 50 k-points, cell with vacuum) on 16 vCPUs (AMD EPYC), summing to 22 min.", "r²SCAN single point, 3 runs: from 29 s (8 atoms, 150 k-points) to 41 s (32 atoms, 6 k-points, cell with vacuum) on 4 vCPUs (AMD EPYC), summing to 1.8 min.", "r²SCAN single point with band energies, 4 runs (cell with vacuum): from 86 s (40 atoms, 25 k-points, bands at 20 k-points) to 3.6 min (64 atoms, 15 k-points, bands at 22 k-points) on 16 vCPUs (AMD EPYC), summing to 10 min.", "r²SCAN single point with band energies, 2 runs (8 atoms, bands at 1 k-point): 9 s (5×5×5 k-mesh) and 10 s (75 k-points) on 4 vCPUs (AMD EPYC).", "HSE06 single point with band energies (8 atoms, 75 k-points, bands at 1 k-point): 22 s on 16 vCPUs (AMD EPYC).", "HSE06 single point, 4 runs (cell with vacuum): from 78 s (24 atoms, 9 k-points) to 4.3 min (48 atoms, 6 k-points) on 16 vCPUs (AMD EPYC), summing to 11 min.", "Together these used 16 vCPU-hours.", "These runs were for 5 cuts of its faces together."]}}